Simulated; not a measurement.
{"title": "Electromigration barriers: the Si adatom on RhSi(010)", "crystal": {"formula": "RhSi", "structure": "MnP type", "space group": "Pnma (62)", "r²SCAN conventional cell's edges in Å, and its angles": [5.544, 3.09, 6.379, 90.0, 90.0, 90.0]}, "face": "An ideal cut, bare and relaxed, with no search for a reconstruction or segregation. It has Rh and Si outermost.", "method": "Plane-wave PAW DFT, in a periodic slab of 96 atoms, 7.6 Å thick, with its lowest layers held, about 15 Å of vacuum and a dipole correction, at the perfect crystal's lattice at 0 K, with no spin–orbit coupling or zero-point energy. The learned potential PET-MAD proposed the starting structures, and gives none of the values. Structures and vibrations are r²SCAN's, without spin, with 0.25 eV of Gaussian smearing and k-points about 0.25 Å⁻¹ apart. Energies are single points on an interpolated mesh that is twice as fine, extrapolated from 0.15 eV of smearing to none, each with a search for lower electronic and magnetic states at 0.25 Å⁻¹. PBEsol and RPBE take those structures, scaled to their own volumes of the crystal. The smooth cutoff's middle is 450 eV in r²SCAN and 360 eV in the others.", "lab_check": "This method missed its lab check. The main method differed from 11 measured barriers of a metal's own adatom, on faces of Al, Cu, Ir, Rh and W, by 22% on average (9 too high), and gave no value for 1 more. Our limit for passing is 20%. Vacancies, formation energies and compounds' faces are unchecked.", "our_tests": "In r²SCAN, on pure metals, larger slabs moved 47 defects' easiest barriers on average by 5% of their mean size (0.29 eV at most, and 8 by over 10%), their formation energies by 10% (0.22 eV, and 22), and 39 activation energies by 4% (0.28 eV, and 7). Denser k-points moved barriers and activation energies by under 1% on average, and δD's prefactor by up to twofold. Compounds' faces weren't tested so. A search can miss a lower form or route. ", "about": "As this defect travels it carries 1 Si atom with it. A migration barrier is the highest saddle of the lowest route found on which the defect advances without end, over the lowest form that has the same atoms, which needn't lie on that route. How much it carries depends on its number too, so the activation energy adds its formation energy, with atoms taken from or given to the bulk. That is an effective energy at 300 °C, with the chemical potentials that the bulk's single defects set at the exact composition. δD is its number per area in equilibrium, with its vibrations' entropy, times its diffusion coefficient and an atom's volume, on a terrace with no steps or thermal expansion. Neither δD nor the activation energy is given where it forms for under 0.15 eV in this slab, since a face with so cheap a defect wouldn't stay as it was cut. Rates are from classical harmonic transition-state theory, with the forms in equilibrium with each other, and are poor for barriers under about 0.15 eV. All methods use r²SCAN's vibrations of all the free atoms, in which any mode under 0.7 THz counts as that, but for a saddle's unstable one. Diffusion is that of a walk on the listed hops. A hop with no prefactor of its own takes that of r²SCAN's limiting one, and a form with no vibrations of its own takes the entropy of r²SCAN's lowest. The walk's count of parallel paths can be threefold off. The temperatures stand for a working chip, an accelerated test and the hottest step in making its wiring, at zero pressure. The current's force isn't calculated here. Lengths are in Å, volumes in Å³, charges in e and moments in μB. Bader charges are rough, and are left out where the program found their basins unstable.", "search": {"about": "The potential tried the extra atom's hops, alone and in exchange with a neighbour. The defect could have at most two further misplaced atoms or empty sites, within about 5 Å, and no deeper than 1.6 Å. That width left out its displaced neighbours. A second search, from another seed, went on from the first. It sought no saddle over 7 eV. r²SCAN screened the likely hops by single points, and refined the lowest routes by climbing-image elastic bands.", "on the potential": {"forms": 8, "elastic bands": 76}, "in r²SCAN": {"single points": 14, "relaxations": 3, "elastic bands": 3}}, "supercell": [[11.0889, 6.3786, 0.0], [0.0, 12.7571, 0.0], [0.0, 0.0, 23.0]], "top layers of the clean face, in r²SCAN": {"Si": {"mean Bader charge": 0.9}, "Rh": {"mean Bader charge": -0.89}}, "forms, with energies over each method's lowest": [{"form": 1, "energy, eV": {"r²SCAN": 0.0, "PBEsol": 0.0, "RPBE": 0.0}, "in r²SCAN": {"parts": [{"part": "Si adatom", "height over the top": 0.74, "straight beneath": "no atom", "neighbours": {"Si": "1 at 2.41, 1 at 2.53, 1 at 2.54", "Rh": "1 at 2.41, 1 at 2.63, 1 at 2.77, 1 at 2.83"}, "Bader charge": 0.29}], "structure": {"elements, in order": "Si16Rh16Si33Rh32", "positions": [[3.7912, 13.1199, 6.5], [1.019, 2.8265, 6.5], [1.7532, 6.0158, 8.0449], [4.5255, 3.552, 8.0449], [3.7912, 6.7414, 6.5], [1.019, 9.2051, 6.5], [1.7532, 12.3944, 8.0449], [4.5255, 9.9306, 8.0449], [9.3357, 6.7414, 6.5], [6.5634, 9.2051, 6.5], [7.2977, 12.3944, 8.0449], [10.0699, 9.9306, 8.0449], [9.3357, 13.1199, 6.5], [6.5634, 15.5836, 6.5], [7.2977, 6.0158, 8.0449], [10.0699, 16.3092, 8.0449], [2.7837, 4.4812, 6.5], [0.0115, 5.0866, 6.5], [2.7607, 1.8973, 8.0449], [11.0774, 7.6705, 8.0449], [2.7837, 10.8598, 6.5], [0.0115, 11.4652, 6.5], [2.7607, 8.2759, 8.0449], [11.0774, 14.0491, 8.0449], [8.3282, 10.8598, 6.5], [5.5559, 11.4652, 6.5], [8.3052, 8.2759, 8.0449], [5.5329, 7.6705, 8.0449], [8.3282, 17.2384, 6.5], [5.5559, 5.0866, 6.5], [8.3052, 14.6545, 8.0449], [5.5329, 14.0491, 8.0449], [3.7921, 13.1178, 9.618], [1.0275, 2.832, 9.6088], [1.7207, 6.0043, 11.1311], [4.5444, 3.5621, 11.159], [3.8105, 13.1258, 12.7553], [1.0311, 2.819, 12.7138], [1.6359, 6.0756, 14.1643], [4.4634, 3.4249, 14.3675], [3.7966, 6.7311, 9.5894], [1.0154, 9.2175, 9.605], [1.7596, 12.362, 11.1607], [4.5222, 9.9648, 11.1404], [3.8015, 6.7784, 12.5717], [1.063, 9.176, 12.7874], [1.7004, 12.5184, 14.1512], [4.521, 9.7505, 14.1142], [9.3414, 6.7247, 9.603], [6.5675, 9.2237, 9.5955], [7.289, 12.3865, 11.1451], [10.0607, 9.9369, 11.1326], [9.3514, 6.7362, 12.7018], [6.5709, 9.2065, 12.7126], [7.254, 12.5358, 14.1318], [10.0151, 9.784, 14.1127], [9.3368, 13.1177, 9.6146], [6.5656, 15.5877, 9.6131], [7.2946, 5.9852, 11.1405], [10.0676, 16.3125, 11.1484], [9.346, 13.1173, 12.7272], [6.5378, 15.5858, 12.7729], [7.3222, 6.1335, 14.1592], [10.042, 16.1629, 14.1289], [4.0587, 5.744, 14.8667], [2.7919, 4.4826, 9.602], [0.0135, 5.0881, 9.5794], [2.7564, 1.9066, 11.1456], [11.0737, 7.6484, 11.1124], [2.7999, 4.5167, 12.7308], [0.0003, 5.045, 12.7628], [2.6684, 1.8811, 14.0898], [10.9944, 7.6865, 14.0654], [2.7903, 10.8627, 9.5756], [0.022, 11.4623, 9.5898], [2.7521, 8.3184, 11.1053], [11.0697, 14.0409, 11.1197], [2.7805, 10.8675, 12.8343], [0.015, 11.4283, 12.7708], [2.7517, 8.1504, 14.1504], [11.0188, 14.0478, 14.0887], [8.3316, 10.8611, 9.5863], [5.5598, 11.4722, 9.5804], [8.2956, 8.2811, 11.101], [5.5306, 7.6531, 11.1078], [8.3153, 10.8837, 12.7682], [5.5446, 11.4319, 12.7923], [8.2111, 8.2516, 14.0477], [5.4526, 7.5747, 14.1343], [8.3389, 17.2321, 9.58], [5.5661, 5.0852, 9.5772], [8.291, 14.6708, 11.1226], [5.5236, 14.0396, 11.1331], [8.3171, 17.265, 12.7893], [5.5377, 5.0431, 12.8036], [8.2397, 14.6329, 14.0715], [5.4564, 14.0658, 14.118]]}}}, {"form": 2, "energy, eV": {"r²SCAN": 0.51, "PBEsol": 0.62, "RPBE": 0.45}, "in r²SCAN": {"parts": [{"part": "Si adatom", "height over the top": 1.88, "straight beneath": "no atom", "neighbours": {"Rh": "1 at 2.33, 1 at 2.39", "Si": "1 at 2.36"}}]}}], "hops, with energies likewise": [{"hop": 1, "from form": 1, "to form": 2, "moves": ["Si goes 2.93 Å"], "saddle, eV": {"r²SCAN": 0.82, "PBEsol": 0.87, "RPBE": 0.75}}, {"hop": 2, "from form": 2, "to form": 1, "moves": ["Si goes 3.31 Å"], "saddle, eV": {"r²SCAN": 1.03, "PBEsol": 1.12, "RPBE": 0.91}, "r²SCAN Vineyard prefactor from form 1, THz": 2.3}, {"hop": 3, "from form": 1, "to form": 1, "moves": ["Si goes 3.37 Å"], "saddle, eV": {"r²SCAN": 1.17, "PBEsol": 1.21, "RPBE": 1.04}, "r²SCAN Vineyard prefactor from form 1, THz": 4.1}], "directions": {"along [100]": {"the hops in one period of r²SCAN's route, each in some orientation and sense": [2, 1, 2, 1], "limiting hop": {"r²SCAN": 2, "PBEsol": 2, "RPBE": 2}, "migration barrier, eV": {"r²SCAN": 1.03, "PBEsol": 1.12, "RPBE": 0.91, "spread": "0.20 eV, or 20% of their mean size"}, "activation energy, with its formation, eV": {"r²SCAN": 1.38, "PBEsol": 1.51, "RPBE": 1.25, "spread": "0.25 eV, or 18% of their mean size"}, "rates": {"r²SCAN unstable mode, i THz": 3.0, "r²SCAN Vineyard prefactor from form 1, in the fixed cell, THz": 2.3, "log10 of the passages over one such saddle each way, per second, over the number of defects in the lowest form": {"100 °C": {"r²SCAN": -1.6, "PBEsol": -2.7, "RPBE": 0.0, "spread": 2.7}, "300 °C": {"r²SCAN": 3.3, "PBEsol": 2.5, "RPBE": 4.3, "spread": 1.8}, "400 °C": {"r²SCAN": 4.6, "PBEsol": 4.0, "RPBE": 5.5, "spread": 1.5}}}, "log10 of the defect's own diffusion coefficient at 300 °C, in cm²/s": {"r²SCAN": -11.8, "PBEsol": -12.5, "RPBE": -10.7}, "log10 of δD, in cm³/s": {"100 °C": {"r²SCAN": -28.9, "PBEsol": -30.7, "RPBE": -27.3, "spread": 3.4}, "300 °C": {"r²SCAN": -22.4, "PBEsol": -23.5, "RPBE": -21.3, "spread": 2.2}, "400 °C": {"r²SCAN": -20.6, "PBEsol": -21.5, "RPBE": -19.7, "spread": 1.8}}, "limiting saddle, in r²SCAN": {"moving atoms": [{"element": "Si", "off the straight line": 0.57, "neighbours": {"Rh": "1 at 2.27, 1 at 3.19", "Si": "1 at 2.33"}, "Bader charge": 0.53}], "structure": {"elements, in order": "Si16Rh16Si33Rh32", "positions": [[3.7912, 13.1199, 6.5], [1.019, 2.8265, 6.5], [1.7532, 6.0158, 8.0449], [4.5255, 3.552, 8.0449], [3.7912, 6.7414, 6.5], [1.019, 9.2051, 6.5], [1.7532, 12.3944, 8.0449], [4.5255, 9.9306, 8.0449], [9.3357, 6.7414, 6.5], [6.5634, 9.2051, 6.5], [7.2977, 12.3944, 8.0449], [10.0699, 9.9306, 8.0449], [9.3357, 13.1199, 6.5], [6.5634, 15.5836, 6.5], [7.2977, 6.0158, 8.0449], [10.0699, 16.3092, 8.0449], [2.7837, 4.4812, 6.5], [0.0115, 5.0866, 6.5], [2.7607, 1.8973, 8.0449], [11.0774, 7.6705, 8.0449], [2.7837, 10.8598, 6.5], [0.0115, 11.4652, 6.5], [2.7607, 8.2759, 8.0449], [11.0774, 14.0491, 8.0449], [8.3282, 10.8598, 6.5], [5.5559, 11.4652, 6.5], [8.3052, 8.2759, 8.0449], [5.5329, 7.6705, 8.0449], [8.3282, 17.2384, 6.5], [5.5559, 5.0866, 6.5], [8.3052, 14.6545, 8.0449], [5.5329, 14.0491, 8.0449], [3.7971, 13.1098, 9.6046], [1.0255, 2.8332, 9.6099], [1.7473, 6.0086, 11.1331], [4.517, 3.5515, 11.149], [3.8084, 13.136, 12.7396], [1.0588, 2.8105, 12.7451], [1.7089, 6.1486, 14.11], [5.6767, 2.5788, 15.9482], [3.7959, 6.7316, 9.6056], [1.0232, 9.2162, 9.6064], [1.7504, 12.3854, 11.1428], [4.5249, 9.9447, 11.14], [3.8013, 6.7435, 12.7108], [1.0295, 9.2046, 12.72], [1.7421, 12.545, 14.1173], [4.4815, 9.7985, 14.129], [9.3424, 6.7331, 9.607], [6.5661, 9.2157, 9.6076], [7.2905, 12.3829, 11.1388], [10.072, 9.9335, 11.1372], [9.3577, 6.7453, 12.726], [6.5714, 9.1989, 12.7206], [7.2826, 12.4975, 14.1024], [10.0467, 9.7966, 14.1156], [9.3398, 13.1119, 9.6079], [6.5707, 15.5923, 9.6025], [7.2999, 6.0075, 11.1368], [10.0663, 16.3265, 11.142], [9.3434, 13.1361, 12.7218], [6.5551, 15.5955, 12.7141], [7.2607, 6.1484, 14.1168], [10.028, 16.1788, 14.1269], [4.443, 3.5994, 14.2573], [2.7918, 4.4796, 9.5801], [0.0194, 5.0875, 9.5854], [2.7561, 1.9061, 11.1171], [11.0712, 7.6555, 11.1196], [2.7754, 4.5094, 12.752], [0.0046, 5.0605, 12.7561], [2.7442, 1.9004, 14.1096], [11.0191, 7.6872, 14.0874], [2.7913, 10.8597, 9.5858], [0.0208, 11.4664, 9.5808], [2.7523, 8.2917, 11.113], [11.0691, 14.0417, 11.1119], [2.7798, 10.887, 12.7635], [0.0131, 11.438, 12.7739], [2.6852, 8.2494, 14.0711], [10.9902, 14.0735, 14.0715], [8.3381, 10.8592, 9.5857], [5.5647, 11.4644, 9.5765], [8.2973, 8.2874, 11.1145], [5.5247, 7.6581, 11.1136], [8.3298, 10.881, 12.7586], [5.5467, 11.4297, 12.7774], [8.2372, 8.2574, 14.0704], [5.4544, 7.6852, 14.0772], [8.3401, 17.2372, 9.5824], [5.565, 5.0811, 9.5922], [8.2991, 14.6668, 11.1168], [5.5295, 14.0318, 11.0961], [8.3278, 17.2617, 12.7697], [5.5627, 5.0774, 12.7168], [8.2096, 14.6515, 14.1331], [5.5263, 14.0349, 14.0966]]}}}, "across [100]": {"the hops in one period of r²SCAN's route, each in some orientation and sense": [3, 2, 1], "limiting hop": {"r²SCAN": 3, "PBEsol": 3, "RPBE": 3}, "migration barrier, eV": {"r²SCAN": 1.17, "PBEsol": 1.21, "RPBE": 1.04, "spread": "0.17 eV, or 15% of their mean size"}, "activation energy, with its formation, eV": {"r²SCAN": 1.52, "PBEsol": 1.6, "RPBE": 1.38, "spread": "0.22 eV, or 15% of their mean size"}, "rates": {"r²SCAN unstable mode, i THz": 3.7, "r²SCAN Vineyard prefactor from form 1, in the fixed cell, THz": 4.1, "log10 of the passages over one such saddle each way, per second, over the number of defects in the lowest form": {"100 °C": {"r²SCAN": -3.2, "PBEsol": -3.8, "RPBE": -1.5, "spread": 2.3}, "300 °C": {"r²SCAN": 2.3, "PBEsol": 1.9, "RPBE": 3.4, "spread": 1.5}, "400 °C": {"r²SCAN": 3.8, "PBEsol": 3.5, "RPBE": 4.8, "spread": 1.3}}}, "log10 of the defect's own diffusion coefficient at 300 °C, in cm²/s": {"r²SCAN": -12.1, "PBEsol": -12.5, "RPBE": -11.0}, "log10 of δD, in cm³/s": {"100 °C": {"r²SCAN": -29.9, "PBEsol": -31.1, "RPBE": -28.1, "spread": 3.0}, "300 °C": {"r²SCAN": -22.8, "PBEsol": -23.6, "RPBE": -21.6, "spread": 2.0}, "400 °C": {"r²SCAN": -20.8, "PBEsol": -21.5, "RPBE": -19.8, "spread": 1.7}}, "limiting saddle, in r²SCAN": {"moving atoms": [{"element": "Si", "off the straight line": 0.51, "neighbours": {"Si": "1 at 2.28, 1 at 2.31", "Rh": "1 at 2.61"}, "Bader charge": -0.09}], "structure": {"elements, in order": "Si16Rh16Si33Rh32", "positions": [[3.7912, 13.1199, 6.5], [1.019, 2.8265, 6.5], [1.7532, 6.0158, 8.0449], [4.5255, 3.552, 8.0449], [3.7912, 6.7414, 6.5], [1.019, 9.2051, 6.5], [1.7532, 12.3944, 8.0449], [4.5255, 9.9306, 8.0449], [9.3357, 6.7414, 6.5], [6.5634, 9.2051, 6.5], [7.2977, 12.3944, 8.0449], [10.0699, 9.9306, 8.0449], [9.3357, 13.1199, 6.5], [6.5634, 15.5836, 6.5], [7.2977, 6.0158, 8.0449], [10.0699, 16.3092, 8.0449], [2.7837, 4.4812, 6.5], [0.0115, 5.0866, 6.5], [2.7607, 1.8973, 8.0449], [11.0774, 7.6705, 8.0449], [2.7837, 10.8598, 6.5], [0.0115, 11.4652, 6.5], [2.7607, 8.2759, 8.0449], [11.0774, 14.0491, 8.0449], [8.3282, 10.8598, 6.5], [5.5559, 11.4652, 6.5], [8.3052, 8.2759, 8.0449], [5.5329, 7.6705, 8.0449], [8.3282, 17.2384, 6.5], [5.5559, 5.0866, 6.5], [8.3052, 14.6545, 8.0449], [5.5329, 14.0491, 8.0449], [3.7962, 13.1067, 9.6039], [1.0245, 2.8382, 9.6016], [1.7452, 6.0102, 11.1299], [4.5173, 3.556, 11.1547], [3.8015, 13.1095, 12.7198], [1.0297, 2.83, 12.6978], [1.7253, 6.1308, 14.1054], [4.4122, 3.4226, 14.2332], [3.7978, 6.7298, 9.6034], [1.023, 9.2156, 9.6056], [1.7517, 12.3739, 11.1411], [4.5228, 9.9391, 11.1378], [3.8065, 6.745, 12.7119], [1.0339, 9.1943, 12.7225], [1.7168, 12.5052, 14.1347], [4.5092, 9.752, 14.1176], [9.343, 6.7266, 9.5973], [6.5689, 9.2166, 9.6035], [7.2956, 12.3821, 11.1419], [10.0593, 9.9453, 11.1324], [9.3506, 6.7436, 12.701], [6.5877, 9.1968, 12.7199], [7.257, 12.5408, 14.1309], [10.0593, 9.8117, 14.1134], [9.3359, 13.1136, 9.6099], [6.567, 15.5922, 9.6059], [7.3037, 6.0104, 11.1509], [10.0648, 16.3236, 11.1413], [9.3304, 13.1382, 12.7274], [6.5402, 15.5769, 12.7295], [7.398, 6.1762, 14.2576], [10.041, 16.1765, 14.1311], [5.9628, 4.7525, 15.3048], [2.7919, 4.4798, 9.5809], [0.0185, 5.091, 9.5821], [2.7509, 1.9017, 11.105], [11.0717, 7.6546, 11.099], [2.7795, 4.4981, 12.73], [0.0077, 5.0753, 12.7436], [2.6681, 1.8629, 14.0652], [11.0165, 7.6895, 14.049], [2.795, 10.856, 9.5774], [0.0246, 11.4638, 9.5776], [2.7522, 8.2877, 11.1103], [11.0662, 14.0415, 11.1093], [2.7855, 10.8735, 12.7666], [0.0155, 11.4302, 12.7712], [2.69, 8.2413, 14.0822], [11.0013, 14.0646, 14.0733], [8.3358, 10.8618, 9.5768], [5.5658, 11.4638, 9.5813], [8.3015, 8.2887, 11.0892], [5.5263, 7.6582, 11.1162], [8.3256, 10.903, 12.7763], [5.5529, 11.414, 12.7766], [8.2689, 8.2939, 14.0504], [5.4873, 7.6407, 14.0684], [8.3389, 17.2395, 9.5864], [5.5651, 5.0817, 9.6139], [8.2928, 14.6732, 11.1115], [5.5223, 14.0313, 11.1036], [8.3375, 17.2656, 12.7505], [5.5822, 5.0661, 12.7457], [8.2164, 14.6695, 14.0883], [5.4497, 14.0453, 14.067]]}}}}, "for reference, copper's adatom on (111), calculated alike": {"migration barrier, eV": {"r²SCAN": 0.05, "PBEsol": 0.05, "RPBE": 0.05}, "activation energy, with its formation, eV": {"r²SCAN": 0.94, "PBEsol": 0.99, "RPBE": 0.75}}, "run_times": ["r²SCAN relaxation of the crystal, and its stresses in each functional, in the DFT code (8 atoms): 112 s on 16 vCPUs (AMD EPYC).", "r²SCAN relaxation of the clean face in the DFT code (24 atoms): 17 s on 16 vCPUs (AMD EPYC).", "r²SCAN relaxation, 4 runs (96 to 97 atoms): 9 to 11 s each on one H100.", "r²SCAN single point, with a search for lower electronic states, in the DFT code, 6 runs (96 to 97 atoms): 25 to 42 s each on one H100.", "PBEsol single point, with a search for lower electronic states, in the DFT code, 6 runs (96 to 97 atoms): 14 to 28 s each on one H100.", "RPBE single point, with a search for lower electronic states, in the DFT code, 6 runs (96 to 97 atoms): 15 to 30 s each on one H100.", "r²SCAN vibrations in the DFT code (96 atoms): 72 s on one H100.", "search for forms and paths on a learned potential, 2 runs (97 atoms): 666 to 822 s each on 16 vCPUs (AMD EPYC, Intel Xeon).", "r²SCAN single points on proposed structures in the DFT code, 3 runs (97 atoms): 154 to 932 s each on 16 vCPUs (AMD EPYC, Intel Xeon).", "r²SCAN climbing-image elastic band in the DFT code, 3 runs (97 atoms): 27 to 30 s each on one H100.", "r²SCAN vibrations, for some of the atoms, in the DFT code, 15 runs (97 atoms): 98 to 118 s each on one H100.", "r²SCAN single points on proposed structures in the DFT code (97 atoms): 9 s on one H100."]}